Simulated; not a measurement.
{"formula": "Zr3NiAs2", "space_group": "Pnma", "property": "orbital make-up of the electronic states", "method": {"name": "r²SCAN, with Löwdin's projections of the states", "program": "our DFT code", "known_error": "In our tests on 61 crystals, our DFT code and VASP agreed within 0.05 eV on a centre and 1 point on a share nine times in ten, but another choice of orbitals often changes a share by 10 to 60% of itself, and typically moves a centre by 0.1 eV, or by 0.3 for an early metal's d and 0.7 for a metal's p."}, "notes": ["Our DFT code projects the states on free atoms' orbitals, made orthogonal by Löwdin's method, and our own script averages over energy, so counts and shares are approximate.", "A shell's centre is the mean energy of the middle 80% of its filled states, over all its element's atoms, and its marks are the means around their 10% and 90% points. Its count includes its share of the bonds, so a formally empty shell has one too.", "Energies are from the Fermi level, and states are counted down to −12 eV, or −17 for Zr 4d, As 4s and As 4p. A shell may have gaps between its marks, so its centre is a mean and needn't be a level. Weight in a distant band can pull a mark far out, and the centre too.", "Densities of states are of both spins, and are converged to about 5%, except beside narrow peaks and in dips. Those at the Fermi level are averaged over about 0.1 eV, so beside a steep edge they take in its tail.", "The rest of the states lies in shells that aren't named, such as most elements' outer s, or in no orbital, as between the atoms. Most metals' empty p shells aren't projected on, so their neighbours' counts and shares take in part of that weight."], "values": {"filled_shells": {"Zr 4d": {"electrons_per_atom": 3.2, "centre_eV": -2.3, "lower_mark_eV": -6.5, "upper_mark_eV": -0.4}, "Ni 3d": {"electrons_per_atom": 8.8, "centre_eV": -2.49, "lower_mark_eV": -4.3, "upper_mark_eV": -1.2}, "As 4s": {"electrons_per_atom": 1.5, "centre_eV": -12.19, "lower_mark_eV": -12.8, "upper_mark_eV": -10.3}, "As 4p": {"electrons_per_atom": 3.8, "centre_eV": -4.36, "lower_mark_eV": -6.0, "upper_mark_eV": -2.0}}, "states_at_the_fermi_level_per_eV_per_atom": 0.53, "mean_states_per_eV_per_atom_in_ranges_from_the_fermi_level": {"−1.5 to 0 eV": 0.7, "−0.3 to 0 eV": 0.63, "0 to 0.3 eV": 0.5, "0 to 1.5 eV": 0.5}, "shares_at_the_fermi_level_percent": {"Zr 4d": 72, "Ni 3d": 16, "As 4p": 5, "As 4s": 1, "the rest": 7}, "states_at_the_fermi_level_per_eV_per_atom_of_its_element": {"Zr 4d": 0.76, "Ni 3d": 0.52, "As 4s": 0.009, "As 4p": 0.078}}, "structure": {"cell": {"a": 10.796, "b": 3.777, "c": 10.573}, "sites": [["Zr", "4c", 0.0502, 0.25, 0.1198], ["Zr", "4c", 0.2156, 0.25, 0.788], ["Zr", "4c", 0.3796, 0.25, 0.0623], ["Ni", "4c", 0.1272, 0.25, 0.3763], ["As", "4c", 0.3093, 0.25, 0.4977], ["As", "4c", 0.4784, 0.25, 0.8097]], "relaxed_in": "r²SCAN", "starting_structure": "a calculated one from the Alexandria database"}, "ground_state": {"method": "r²SCAN", "program": "our DFT code", "energy_above_hull_meV_per_atom": 19, "magnetic_order": "none"}, "notes_on_the_results": {"notes": ["Within 1.5 eV of the Fermi level the density of states, per eV and atom and averaged over about 0.1 eV, is highest (0.89) at −1.00 eV. It stays above half of that from −1.48 to +0.58 eV. Within 1.5 eV of the Fermi level it is lowest (0.32) at +0.70 eV."]}, "run_times": {"this_property": ["Our DFT code, r²SCAN single point with density of states (24 atoms, 160 k-points, 714-point k-mesh for the density of states): 1.9 min on 16 vCPUs (Intel Xeon)."]}}